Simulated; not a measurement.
{"formula": "Cs2PdBr2F2", "space_group": "Pmm2", "property": "spin–orbit splittings at the band edges", "method": {"name": "r²SCAN with spin–orbit coupling", "program": "dft", "known_error": "In our tests on 11 semiconductors with no atom heavier than tellurium, r²SCAN's split-off energies were typically 5% under the measured ones (in Carrier and Wei, arXiv:cond-mat/0403409), while its gaps are usually too narrow, and its spin splittings have had only one test against measurement (Sakano et al., arXiv:1205.3005)."}, "notes": ["The bands, and so the gap, were made self-consistent with spin–orbit coupling, with no atom moved.", "Coordinates of k are in the reciprocal axes of the conventional cell.", "The remaining notes are on the crystal's structure and ground state.", "In our tests on compounds of Rh, Ir, Pd, Pt or Au with oxygen or a halogen, the gap in r²SCAN+rVV10 was typically 30 to 50% narrower than HSE06's, which may itself be too wide."], "caution": "Some of these results are doubtful; see the notes after them.", "values": {"r²SCAN_gap_without_the_coupling_eV": 1.71, "r²SCAN_gap_with_the_coupling_eV": 1.64, "valence_top_at": "near k = (0, 0.33, 0.5)", "conduction_bottom_at": "zone-boundary point k = (0, 0.5, 0.5)", "valence_spin_splitting_meV": 64, "valence_spin_splitting_coefficient_α_eV_Å": 0.24, "conduction_spin_splitting_meV": 0, "conduction_spin_splitting_coefficient_α_eV_Å": "under 0.05"}, "structure": {"cell": {"a": 4.197, "b": 7.092, "c": 7.103}, "sites": [["Cs", "1a", 0, 0, 0], ["Cs", "1b", 0, 0.5, 0.3291], ["Pd", "1c", 0.5, 0, 0.4332], ["Br", "2h", 0.5, 0.2453, 0.6653], ["F", "2h", 0.5, 0.2, 0.2284]], "relaxed_in": "r²SCAN+rVV10", "starting_structure": "a calculated one from the Open Quantum Materials Database"}, "ground_state": {"method": "r²SCAN+rVV10", "program": "dft", "energy_above_hull_meV_per_atom": 22, "magnetic_order": "none"}, "notes_on_the_results": {"notes": ["r²SCAN's gap with the coupling, 1.64 eV, is well under HSE06's with spin–orbit coupling, 2.91, which can make the spin splittings many times too large.", "Without the coupling, neither edge is a threefold level that lies clear of the other bands, so no split-off energy is given.", "Spins at the valence edge: the band's two branches lie 64 meV apart. The edge lies 0.148 Å⁻¹ from the zone-boundary point k = (0, 0.5, 0.5), where time reversal makes them meet, and 22 meV higher than the band there. Near that point they part by 2αk, with a linear coefficient α of 0.24 eV Å along [0 1 0] and next to nothing across it. The spins keep mostly to one axis, along [1 0 0]. Their component along it makes up 100% of their squared length, with each direction of k weighted by its splitting squared. Rashba's pattern makes up 57% of the spins' squared length, with the same weights.", "Spins at the conduction edge: the band's two branches lie within 1 meV of each other. Near the zone-boundary point k = (0, 0.5, 0.5) they have no splitting that is linear in k, or one with a coefficient under 0.05 eV Å. The fit gives about 0.017, which is too small to be resolved here."]}, "run_times": {"this_property": ["r²SCAN single point, 2 runs (7 atoms): 11 s (54 k-points) and 28 s (180 k-points) on 4 vCPUs (Intel Xeon).", "r²SCAN single point with band energies, 2 runs (7 atoms, 54 k-points): 26 s (bands at 8 k-points) and 58 s (bands at 69 k-points) on 4 vCPUs (Intel Xeon).", "r²SCAN+SOC single point with band energies (7 atoms, 54 k-points, with a search for the band edges over many further k-points): 30 s on 16 vCPUs (Intel Xeon).", "Together these used 16 vCPU-minutes."]}}